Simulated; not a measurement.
{"formula": "TiCrMnIr", "space_group": "F-43m", "property": "magnetic moments under pressure", "method": {"name": "r²SCAN, from cells of slightly less and more volume with the shape and atoms relaxed, at 0 K", "program": "dft", "known_error": "In our tests of r²SCAN on three strongly magnetic metals, the net moment's fall with pressure was within 12% of the measured one in two of them, but three times too small in YFe₂, and in 29 crystals whose d ln m/d ln V was 1 or more, another meta-GGA found no magnetic order in half, and typically differed by a factor of two in the rest."}, "notes": ["r²SCAN can give V, Cr or Mn moments that are too large, or that the real metal lacks, and may then make it far too soft. In one test, on ten metals in which a third or more of the atoms were of those elements and had at least 1 μB, three bulk moduli were 24 to 43% below the measured ones, and the rest within 18%.", "The values leave out spin–orbit coupling.", "The remaining notes are on the crystal's structure and ground state.", "r²SCAN can give a metal moments that are too large, or that the real one lacks, and can choose the wrong order."], "structure": {"cell": {"a": 6.115}, "sites": [["Ti", "4a", 0, 0, 0], ["Cr", "4c", 0.25, 0.25, 0.25], ["Mn", "4b", 0.5, 0.5, 0.5], ["Ir", "4d", 0.75, 0.75, 0.75]], "relaxed_in": "r²SCAN", "starting_structure": "a calculated one from the Alexandria database"}, "values": {"log_moment_slope_with_log_volume": 1.01, "hydrostatic_bulk_modulus_GPa": 167}, "ground_state": {"method": "r²SCAN", "program": "dft", "energy_above_hull_meV_per_atom": 0, "magnetic_order": "ferrimagnetic"}, "notes_on_the_results": {"notes": ["With 2% less and more volume (steps of 0.02 in ln V), and the shape and atoms relaxed, in the same magnetic order, the pressure changes by +3.49 and −3.19 GPa, which is a bulk modulus of 167 GPa.", "The integral of the spin density's size, which is 1.97 μB per atom, changes by −2.04% when squeezed and by +2.00% when stretched, so d ln m/d ln V is 1.01. The net moment changes by −0.001 and 0.000 μB per formula unit."]}, "run_times": {"this_property": ["r²SCAN relaxation in a fixed cell, 3 runs (4 atoms, 15×15×15 k-mesh, spin-polarised, 1 step): 10 to 13 s each on 16 vCPUs (Intel Xeon), summing to 35 s."]}}